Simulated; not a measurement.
{"formula": "Y5Ag4In", "space_group": "P4/mmm", "property": "optical response and colour of a metal", "method": {"name": "r²SCAN", "program": "dft", "known_error": "In our tests on 21 metals, its reflectance near 633 nm missed the measured one by 4 percentage points in the median, but by 19 to 28 in copper, TiN and AuAl₂, and in an earlier test by 38 in VN."}, "notes": ["The spectrum is that of independent particles, without local fields or spin–orbit coupling. The free electrons' damping isn't calculated, but taken as 0.1 eV. The transitions between bands are smeared by 0.1 eV, and their lifetimes, which would smooth peaks and dips, are left out.", "A reflectance is a flat surface's at normal incidence, and the colour is that of its mirror reflection in daylight. They and ε are means over polarisations. The film is free-standing and has that mean ε, and the sunlight is AM1.5G. The sphere is far smaller than the wavelength, and a value for a range is a mean over photon energy.", "r²SCAN puts the filled d bands of Ag too high, so any transitions from them begin too low, in a true metal by some tenths of an eV.", "The lowest plasmon is taken as the first energy at which ε₁ rises through zero with an ε₂ under 2, or under 5 if that zero is sharp. The strongest peak of energy loss can lie far higher. Over 8 eV ε₁ often grazes zero, so the plasmon can be many eV wide, and another zero could have counted. Its energy hasn't been tested against measurement."], "structure": {"cell": {"a": 3.639, "c": 18.411}, "sites": [["Y", "1a", 0, 0, 0], ["Y", "2g", 0, 0, 0.1959], ["Y", "2g", 0, 0, 0.3914], ["Ag", "2h", 0.5, 0.5, 0.0973], ["Ag", "2h", 0.5, 0.5, 0.2939], ["In", "1d", 0.5, 0.5, 0.5]], "relaxed_in": "r²SCAN", "starting_structure": "a calculated one from the Alexandria database"}, "values": {"unscreened_plasma_energy_of_free_electrons_eV": 3.96, "least_unscreened_plasma_energy_over_polarisations_eV": 3.38, "polarisation_of_plasmon_and_onset": "across c", "lowest_plasmon_eV": 11.51, "interband_onset_eV": null, "reflectance_percent": {"450 nm": 39, "550 nm": 45, "633 nm": 51, "650 nm": 52}, "permittivity_at_633_nm": {"ε1": -3.2, "ε2": 11}, "interband_ε2": {"0.5 eV": 71, "0.75 eV": 38, "1 eV": 18, "1.25 eV": 16, "1.5 eV": 13, "2 eV": 11, "3 eV": 9.3, "5 eV": 4.9}, "plasmonic_quality_−ε1/ε2_at_633_nm": 0.29, "colour_CIELAB": {"L*": 73, "a*": 4, "b*": 7, "C*": 8}, "sunlight_absorbed_by_an_opaque_piece_percent": 44, "daylight_through_a_10_nm_film_percent": 41, "width_of_hyperbolic_range_eV": 0.0, "absorption_of_a_small_sphere_in_water_um2_per_um3": {"400 to 700 nm": 24, "700 to 1350 nm": 8.5}, "mean_interband_ε2_from_800_to_2500_nm": 27}, "ground_state": {"method": "r²SCAN", "program": "dft", "energy_above_hull_meV_per_atom": 7, "magnetic_order": "none"}, "notes_on_the_results": {"notes": ["The free electrons' plasma energy is 3.96 eV (4.2 across c and 3.4 along c). The plasmon is given for light polarised across c, where the crystal conducts best. That polarisation's ε₁ first rises through zero at 2.58 eV, but with an ε₂ of 8.6 that is too damped to count as a plasmon. The lowest zero that is sharp, or has little loss, is the plasmon at 11.51 eV.", "Up to 8 eV, the mean ε₂ of the transitions between bands has a local peak of 6.9 at 5.8 eV. For light polarised across c, the ε₂ of the transitions between bands is already over 1 at 0.3 eV, the lowest energy that is looked at, so no onset is given. A clear window, in which it stays under 1 just above the plasmon, is looked for only where the plasmon lies under 5 eV.", "At 633 nm, depending on the polarisation, it reflects 52% across c and 48% along c, a contrast of 4 points.", "Between 0.5 and 5 eV, a small sphere of it in water absorbs with its most prominent peak at 4.96 eV, where its cross-section for each volume is 79 μm² per μm³ and ε is −0.71 + 4.6i for the polarisation that absorbs most. The sphere's plasmon needs ε₁ near −3.5 and a small ε₂.", "From 4.00 eV to 4.32 eV, ε₁ is negative for one polarisation and positive for another, and that is the widest of several such stretches. But to count as hyperbolic it has to be larger in size than ε₂ in both, and no such range is 0.05 eV wide. Within that stretch it comes nearest at 4.08 eV, where ε is −0.55 + 7.3i across c and 0.13 + 7.1i along c."]}, "run_times": {"this_property": ["r²SCAN single point with independent-particle optics (10 atoms, 288 k-points, 169 bands, k·p interpolation between the k-points): 2.4 min on 4 vCPUs (AMD EPYC)."]}}